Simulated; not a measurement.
{"formula": "Tl3SmSc2Te6", "space_group": "C2/m", "property": "effective masses", "method": {"name": "r²SCAN+rVV10 without spin–orbit coupling or phonons, as the bare bands' conductivity masses, averaged over each edge's carriers at 300 K", "program": "Our DFT code and BoltzTraP2 26.3.1", "known_error": "We have no test with 4f electrons in the core, and in our tests on two lead chalcogenides, of whose gaps spin–orbit coupling takes much, masses without it were about four times the measured ones or more."}, "notes": ["A carrier's mass is the harmonic mean over directions.", "The distance to the next band is the least at one k-point, among the states within 0.1 eV of the edge.", "Spin–orbit coupling on its heavy atoms can change the masses markedly.", "Real 4f levels, which are left out, can lie within the gap, and then take the place of a band edge.", "Coordinates of k are in the reciprocal axes of the conventional cell.", "The remaining notes are on the crystal's structure and ground state.", "Sm is calculated as trivalent, with its 4f electrons held in the core, so their moment and levels are left out. Its PAW file is pslibrary's, regenerated with an added f projector that was set by agreement with VASP.", "Sm's empty 4f level may really lie below the conduction band, and narrow the gap.", "Without spin–orbit coupling, a narrow gap in r²SCAN+rVV10 of a compound of Sb, Te, Hg or Tl can be too wide as well as too narrow.", "With spin–orbit coupling a gap in r²SCAN+rVV10 is usually too narrow, so it needn't be nearer the real one than the gap without.", "The ground state's values with spin–orbit coupling are our DFT code's without it, plus the changes that VASP finds in r²SCAN, since our DFT code can't add it with our PAW files that hold 4f electrons in the core."], "caution": "Some of these results are doubtful; see the notes after them.", "values": {"electron_mass_mₑ": 0.89, "electron_masses_by_direction_mₑ": {"along a": 0.55, "along b": 0.68, "normal to the ab plane": 18}, "electron_density_of_states_mass_mₑ": 4.0, "effective_density_of_conduction_states_at_300_K_per_cm3": 2e+20, "conduction_bottom_at": "zone-boundary point k = (0, 1, 0.5)", "distance_to_the_next_conduction_band_eV": 0.03, "hole_mass_mₑ": 0.21, "hole_masses_by_direction_mₑ": {"at 4° from the normal to the ab plane": 0.14, "along b": 0.27, "at 4° from a": 0.28}, "hole_density_of_states_mass_mₑ": 0.21, "effective_density_of_valence_states_at_300_K_per_cm3": 2.4e+18, "valence_top_at": "zone-boundary point k = (0, 0, 0.5)", "distance_to_the_next_valence_band_eV": 0.91}, "structure": {"cell": {"a": 7.477, "b": 12.927, "c": 8.429, "beta": 107.17}, "sites": [["Tl", "2a", 0, 0, 0], ["Tl", "4g", 0, 0.3402, 0], ["Sm", "2d", 0, 0.5, 0.5], ["Sc", "4h", 0, 0.1676, 0.5], ["Te", "4i", 0.2185, 0, 0.7057], ["Te", "8j", 0.2453, 0.3252, 0.7116]], "relaxed_in": "r²SCAN+rVV10", "starting_structure": "a calculated one from the Alexandria database"}, "ground_state": {"method": "r²SCAN+rVV10", "program": "our DFT code", "energy_above_hull_meV_per_atom": 8, "magnetic_order_without_4f_moments": "none"}, "notes_on_the_results": {"notes": ["HSE06 puts the conduction bottom at zone-boundary point k = (0.5, 0.5, −0.5), so the electrons' masses may differ from these.", "Spin–orbit coupling, which is left out, may take much of so narrow a gap or invert it, which would make these masses false.", "The remaining notes are on the crystal's structure and ground state.", "The ground state's band edges weren't searched for again with spin–orbit coupling, so its gap with that may be too wide."]}, "run_times": {"this_property": ["Our DFT code, r²SCAN+rVV10 single point with band energies, 6 runs (12 atoms, 63 k-points): from 12 s (bands at 55 k-points) to 43 s (bands at 132 k-points) on 16 vCPUs, summing to 2.9 min.", "BoltzTraP2, band interpolation and Boltzmann transport (12 atoms, 4 bands, 682 irreducible k-points): 21 s on 4 vCPUs (Intel Xeon).", "Together these used 47 vCPU-minutes."]}}